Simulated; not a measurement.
{"property": "binding energies and charge levels of a defect pair", "host": "β-Ga₂O₃", "formula": "Ga2O3", "space_group": "C2/m", "defect": "Mg on a site of Ga next to a vacancy of O", "symbol": "Mg_Ga–v_O", "method": "The defects' values and the gaps are calculated by DFT, and not measured. The main ones are the hybrid HSE06's, with PBE0's and r²SCAN's beside them where those were obtained. The program is the DFT code, a plane-wave PAW code, at 420 eV, with one mean-value k-point in each supercell. In every functional the cell is held at r²SCAN's lattice, and the host's sites and the distances between them are r²SCAN's. At each charge r²SCAN relaxed many starts in the small cell (sites, bonds made or broken, spins and random moves), and the best of those in the main cell. HSE06 then relaxed the best few at the charges that might be stable, with further starts where a carrier might settle on one atom. PBE0, whose gap is wider, relaxed HSE06's lowest states again. Charged cells have Kumagai and Oba's correction (Phys. Rev. B 89, 195205), by our own code, with the static permittivity. Band edges are the perfect crystal's in the same functional, a hybrid's from a coarse mesh plus r²SCAN's change to a fine one, and they aren't shifted to the measured gap. As a check of the size, r²SCAN's lowest structures were relaxed again in the large cell. There is no spin–orbit coupling, dispersion term or vibrational energy. Each run's spin is collinear and fixed. Open shells with no net spin were tried only on dangling bonds in a covalent crystal, or where some moments had turned over by themselves. Holes on separate anions were mostly tried only with parallel spins, so their net spin is undecided.", "known_error": "Against 60 measured levels of pairs, most of them in Si and none a deep one in an oxide, this method's HSE06 missed by 0.09 eV on average and by at most 0.42, so close levels or spins may be in the wrong order, and 14 of the 60 came out metastable or at or beyond a band's edge. Against 18 measured binding energies HSE06 missed by 0.21 eV on average and by at most 0.74, nearly always binding too strongly. Other functionals' values weren't checked against measurements. Levels in wide-gap oxides and nitrides are probably less sure, since they move with the share of exact exchange. The large cell moved about 95% of r²SCAN's levels and bindings by 0.09 eV or less, though it tends to move a layered host's further. Searching 61 defects again, with three times the random moves, found a lower state in HSE06 for 5 of them, by 0.2 to 0.5 eV, and at 7 of 183 stable charges.", "definitions": "The two parts are nearest neighbours of their kinds of site, and an interstitial lies beside its partner or on an atom beside it. A binding energy is the separate parts' energy less the pair's, so it's positive where they attract. At a fixed charge the parts share it in the cheapest way that their counted states allow, which may leave a hole (h⁺) or an electron (e⁻) to the crystal. At a given Fermi level each has its own stable charge, and electrons come and go at that level. A neutral defect is the lowest of its neutral state and its charged ones with their carriers given to the crystal, at the band's edge or self-trapped. Each charge has the lowest sites, shape and spin that were found for it, so a level may join states on unlike sites. Levels are thermodynamic. Stable charges, structures and unlabelled values are HSE06's. A level at or just beyond an edge is of a localised state, and may lie inside the real gap, above all where HSE06's is too narrow. Another functional's values are for the same charges, from its own valence band, and may lie outside its own gap. They're left out where no such state was obtained in it, or its lowest isn't counted. A state isn't counted if a carrier has over 30% of its weight spread on the far half of the atoms, so shallow, hydrogen-like levels are missing, and such a donor or acceptor shows as charged across the gap. Nor is one in which the host breaks down at an extreme charge, by joining its anions with more holes than the parts bring or by further atoms leaving their sites, though most that have a milder charge's shape do count, as do most pairs with v_O at +2. Such states weren't searched in full. A state's energy is its cell's less the perfect cell's, with its electrons exchanged at the valence band's top and no reservoir for its atoms. Its nearest atoms are in Å from its middle. An atom's moment is the spin in its share of the cell, which can be a neighbour's dangling bond's. A small v is a vacancy.", "band_gap_eV": {"HSE06": 4.18, "PBE0": 4.9, "r2SCAN": 3.03}, "binding_energies": {"at_fixed_charge": [{"reaction": "Mg_Ga(-1) + v_O(+2) → Mg_Ga–v_O(+1)", "binding_eV": {"HSE06": 0.79, "PBE0": 0.79, "r2SCAN": 0.82, "r2SCAN_in_the_large_cell": 0.85}}, {"reaction": "Mg_Ga(-1) + v_O(0) → Mg_Ga–v_O(-1)", "binding_eV": {"HSE06": 0.27, "PBE0": 0.27, "r2SCAN": 0.27, "r2SCAN_in_the_large_cell": 0.28}}], "by_fermi_level_in_HSE06": [{"fermi_level": "the host's own trapped hole's", "reaction": "Mg_Ga(+1) + v_O(+2) + 2 e⁻ → Mg_Ga–v_O(+1)", "binding_eV": {"HSE06": 0.08}}, {"fermi_level": "mid-gap", "reaction": "Mg_Ga(-1) + v_O(+2) → Mg_Ga–v_O(+1)", "binding_eV": {"HSE06": 0.79}}, {"fermi_level": "the conduction band's bottom", "reaction": "Mg_Ga(-1) + v_O(0) → Mg_Ga–v_O(-1)", "binding_eV": {"HSE06": 0.27}}], "between_neutral_defects_in_HSE06": {"binding_eV": {"HSE06": 2.06}, "with_their_carriers_in_the_crystal": []}}, "stable_charges_in_HSE06": [1, -1], "charge_transition_levels": [{"transition": "(+1/-1)", "above_valence_band_eV": {"HSE06": 3.01, "PBE0": 3.39, "r2SCAN": 2.07, "r2SCAN_in_the_large_cell": 2.08}, "below_conduction_band_in_HSE06_eV": 1.17}], "levels_of_metastable_charges_between": [{"transition": "(+1/0)", "above_valence_band_eV": {"HSE06": 3.45, "r2SCAN": 2.45}, "below_conduction_band_in_HSE06_eV": 0.74}, {"transition": "(0/-1)", "above_valence_band_eV": {"HSE06": 2.58, "r2SCAN": 1.7}, "below_conduction_band_in_HSE06_eV": 1.61}], "parts_alone": {"Mg_Ga": {"stable_charges_in_HSE06": [1, 0, -1], "charge_transition_levels": [{"transition": "(+1/0)", "above_valence_band_eV": {"HSE06": 0.39, "PBE0": 0.77}, "below_conduction_band_in_HSE06_eV": 3.79}, {"transition": "(0/-1)", "above_valence_band_eV": {"HSE06": 0.79, "PBE0": 1.18, "r2SCAN": 0.24, "r2SCAN_in_the_large_cell": 0.24}, "below_conduction_band_in_HSE06_eV": 3.4}]}, "v_O": {"stable_charges_in_HSE06": [2, 0], "charge_transition_levels": [{"transition": "(+2/0)", "above_valence_band_eV": {"HSE06": 2.75, "PBE0": 3.14, "r2SCAN": 1.8, "r2SCAN_in_the_large_cell": 1.79}, "below_conduction_band_in_HSE06_eV": 1.43}], "levels_of_metastable_charges_between": [{"transition": "(+2/+1)", "above_valence_band_eV": {"HSE06": 3.31, "PBE0": 3.69, "r2SCAN": 2.27, "r2SCAN_in_the_large_cell": 2.26}, "below_conduction_band_in_HSE06_eV": 0.88}, {"transition": "(+1/0)", "above_valence_band_eV": {"HSE06": 2.2, "PBE0": 2.58, "r2SCAN": 1.32, "r2SCAN_in_the_large_cell": 1.31}, "below_conduction_band_in_HSE06_eV": 1.98}]}}, "states": [{"method": "HSE06", "charge": 1, "stable_for_fermi_levels_eV": [0.0, 3.01], "net_spin_μB": 0, "structure": "One Ga lies between the sites, with 4 O at 1.79 to 2.04 Å. One Mg lies on a 6-fold site of Ga, with 5 O at 1.92 to 2.12 Å. A 4-fold site of Ga is empty, 1.00 Å from the Ga and 3.41 Å from the Mg. A 4-fold site of O is empty, 2.85 Å from the Ga and 2.16 Å from the Mg. The two empty sites are 1.87 Å apart. Those two atoms are 4.35 Å apart.", "energy_eV": {"HSE06": 2423.559}, "of_which_Kumagai_Oba_correction_eV": 0.043, "nearest_atoms": ["Ga -1.81 0.01 0.87", "Mg 2.40 0.00 -0.23", "O -0.59 0.01 2.18", "O -1.93 -1.54 -0.06", "O -1.93 1.55 -0.05", "O 4.30 0.00 0.07", "O 1.84 -1.56 0.88", "O 1.84 1.56 0.88", "O -3.85 0.00 0.91", "O 2.33 1.51 -1.73", "O 2.34 -1.51 -1.73", "Ga 0.60 -1.69 -2.55", "Ga 0.59 1.69 -2.55", "O 0.81 0.00 -3.47"], "next_state_found": {"method": "HSE06", "higher_by_eV": {"HSE06": 0.02}, "net_spin_μB": 0, "structure": "One Ga lies between the sites, with 4 O at 1.79 to 2.04 Å. One Mg lies on a 6-fold site of Ga, with 5 O at 1.94 to 2.11 Å. A 4-fold site of Ga is empty, 1.01 Å from the Ga and 3.61 Å from the Mg. A 4-fold site of O is empty, 2.86 Å from the Ga and 2.26 Å from the Mg. The two empty sites are 1.87 Å apart. Those two atoms are 4.44 Å apart."}}, {"method": "HSE06", "charge": 0, "stable_for_fermi_levels_eV": null, "net_spin_μB": 1, "structure": "One Mg lies on a 6-fold site of Ga, with 5 O at 1.96 to 2.11 Å. A 3-fold site of O is empty, 2.12 Å from the Mg. Its largest moments, in μB, are 0.49 on Ga.", "energy_eV": {"HSE06": 2427.006}, "of_which_Kumagai_Oba_correction_eV": 0}, {"method": "HSE06", "charge": -1, "stable_for_fermi_levels_eV": [3.01, 4.18], "net_spin_μB": 0, "structure": "One Mg lies on a 6-fold site of Ga, with 5 O at 1.98 to 2.10 Å. A 3-fold site of O is empty, 2.08 Å from the Mg. Of the host's other atoms, these have drawn together: Ga–Ga from 3.04 to 2.52 Å.", "energy_eV": {"HSE06": 2429.583}, "of_which_Kumagai_Oba_correction_eV": 0.219, "nearest_atoms": ["Mg 1.02 0.00 0.18", "Ga -1.95 1.26 -0.46", "Ga -1.95 -1.26 -0.46", "O 1.23 1.54 -1.04", "O 1.23 -1.55 -1.04", "O 2.89 0.00 0.90", "O 0.74 1.55 1.57", "O 0.74 -1.55 1.58"], "next_state_found": {"method": "HSE06", "higher_by_eV": {"HSE06": 0.57}, "net_spin_μB": 0, "structure": "One Mg lies on a 6-fold site of Ga, with 5 O at 1.98 to 2.09 Å. A 3-fold site of O is empty, 2.08 Å from the Mg."}}], "search": {"charges_tried": [-3, -2, -1, 0, 1, 2], "r2SCAN_relaxations_in_the_small_cell": 271, "r2SCAN_relaxations_in_the_main_cell": 24, "HSE06_relaxations": 17}, "host_crystal": {"lattice": "relaxed in r²SCAN", "primitive_cell_Å": ["0.0000 3.0389 0.0000", "-1.3883 0.0000 5.6397", "6.1273 -1.5195 0.0024"], "atoms_Å": ["Ga 0.7000 0.0000 1.6630", "Ga 4.0390 1.5195 3.9792", "Ga 3.9246 0.0000 1.0480", "Ga 0.8144 1.5195 4.5941", "O 1.1667 0.0000 3.4363", "O 3.5723 1.5195 2.2059", "O 2.0360 0.0000 0.3591", "O 2.7030 1.5195 5.2830", "O 5.0319 0.0000 4.2674", "O -0.2929 1.5195 1.3748"], "static_permittivity_in_r2SCAN_xx_yy_zz": [10.2, 10.4, 12.2], "supercells": {"small": {"atoms": 80, "nearest_image_Å": 9.5}, "main": {"atoms": 170, "nearest_image_Å": 12.6, "matrix": [[-2, -2, -1], [-4, 1, 0], [1, -1, -2]], "k_point": [0.23, -0.188, -0.083]}, "large": {"atoms": 340, "nearest_image_Å": 16.3}}}, "notes_on_the_results": {"notes_with_values_in_HSE06_unless_they_name_another_method": ["In HSE06 the host traps a hole by itself, 0.24 eV from the band's edge, so a further one that a defect holds no more than 0.05 eV deeper isn't counted."]}, "run_times": ["search of many r²SCAN relaxations, four at a time, in the small cell, 10 runs (79 to 80 atoms): 515 to 1,475 s each on 16 vCPUs (AMD EPYC).", "r²SCAN relaxation, in the main cell, 25 runs: 52 to 396 s each on 8 vCPUs (AMD EPYC).", "HSE06 band edges, in the primitive cell (10 atoms): 16 s on 32 vCPUs (AMD EPYC).", "r²SCAN band edges, in the primitive cell, 2 runs (10 atoms): 4 to 44 s each on 32 vCPUs (AMD EPYC).", "HSE06 relaxation, in the main cell, 18 runs: 6 to 27 s each on one H100.", "r²SCAN relaxation, in the large cell: 58 s on 32 vCPUs (AMD EPYC).", "r²SCAN relaxation, in the large cell, 3 runs: 6 to 11 s each on one H100.", "PBE0 relaxation, in the main cell, 4 runs: 6 to 11 s each on one H100.", "PBE0 band edges, in the primitive cell (10 atoms): 13 s on 32 vCPUs (AMD EPYC)."]}